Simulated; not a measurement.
{"formula": "Sc2HfNi", "space_group": "Cmcm", "property": "plasma frequency and Fermi velocity", "method": {"name": "r²SCAN", "program": "The DFT code and BoltzTraP2 26.3.1", "known_error": "In our tests on 28 metals, its plasma frequencies missed the measured ones by 13% in the median and were mostly too high, most of all in the magnets Fe and FeSn, at 1.7 and 2.6 times the measured."}, "notes": ["BoltzTraP2 interpolated the bands from 238 irreducible k-points. The sums over the Fermi surface are at 300 K, without spin–orbit coupling. The plasma frequency is Drude's, unscreened. All electrons are taken to have one mean free path λ, which isn't calculated. Correlations that make electrons heavier are left out."], "structure": {"cell": {"a": 3.255, "b": 11.141, "c": 8.817}, "sites": [["Sc", "8f", 0, 0.133, 0.0676], ["Hf", "4c", 0, 0.429, 0.25], ["Ni", "4c", 0, 0.7491, 0.25]], "relaxed_in": "r²SCAN", "starting_structure": "a calculated one from the Alexandria database"}, "values": {"plasma_frequency_eV": 2.52, "rms_fermi_velocity_1e5_m_per_s": 2.15, "resistivity_times_mean_free_path_1e-16_ohm_m2": 17.8, "lowest_plasma_frequency_eV": 1.94, "highest_plasma_frequency_eV": 3.29, "resistivity_times_mean_free_path_along_best_axis_1e-16_ohm_m2": 11.9, "resistivity_times_mean_free_path_along_worst_axis_1e-16_ohm_m2": 28.6}, "ground_state": {"method": "r²SCAN", "program": "dft", "energy_above_hull_meV_per_atom": 63, "magnetic_order": "none"}, "notes_on_the_results": {"notes": ["The plasma frequency is 3.29 eV along a, 2.11 along b and 1.94 along c, with a root mean square of 2.52. On their own k-mesh, these sums have 1.05 states per eV and atom at the Fermi level.", "The resistivity times λ is 11.9 × 10⁻¹⁶ Ω m² along a, 20.4 along b and 28.6 along c, with a harmonic mean of 17.8."]}, "run_times": {"this_property": ["r²SCAN single point with band energies (8 atoms, 288 k-points, bands at 96 k-points): 36 s on 4 vCPUs (Intel Xeon).", "r²SCAN single point with band energies, 2 runs (8 atoms, 288 k-points): 13 s (bands at 238 k-points) and 30 s (bands at 320 k-points) on 16 vCPUs (Intel Xeon).", "BoltzTraP2, band interpolation and Boltzmann transport, 2 runs (8 atoms, 9 bands): 4 s (96 irreducible k-points) and 4 s (238 irreducible k-points) on 4 vCPUs (AMD EPYC).", "Together these used 14 vCPU-minutes."]}}